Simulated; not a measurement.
{"series": "Ru(EtCp)(dmpd)* → Ru(dmpd)* + (EtCp)* (dmpd is 2,4-dimethylpentadienyl, C7H11) (EtCp is ethylcyclopentadienyl, C7H9) on Ru(0001)", "what_changes": "the layer that covers the face", "about": "These values are gathered from the members' own records, and the series may have further members that aren't given here. A pair of members is compared in the methods that have both. The methods disagree on it if two put it in opposite orders, each by more than any stated margin, and it's otherwise too close to tell if one is within that margin. Signs are counted likewise. A percentage is null where the mean size is within the margin. Agreement between methods doesn't show that they're right.", "quantities": [{"quantity": "the top above the free molecule, in eV", "methods_and_checks": ["Plane-wave PAW DFT. rev-vdW-DF2 made the structures and vibrations, from starts that learned potentials proposed, and r²SCAN+rVV10, optB88-vdW and RPBE are single points on those structures. optB88-vdW is close kin to rev-vdW-DF2, so their agreement shows little. RPBE has no dispersion, so it binds large fragments too weakly, to the slab and to each other. A star marks what is adsorbed. Energies are electronic, with no zero-point energy unless they say so. PET-MAD ran with D3 dispersion. A covered cell keeps its whole layer, and no barrier to getting through that is counted. Against 15 barriers of small molecules on Ru, Rh, Ir and NiAl, derived from measurements (three are those of functionals that match molecular beams, one of them RPBE), the mean absolute error was 0.41 eV (46% of the mean size) in rev-vdW-DF2, 0.50 (55%) in r²SCAN+rVV10, 0.35 (39%) in optB88-vdW and 0.16 (18%) in RPBE. On average rev-vdW-DF2 put the 7 from the gas 0.56 eV (77%) too low, the 5 splittings on the surface 0.29 eV (31%) too low and the 3 recombinations 0.28 eV (22%) too high. In rev-vdW-DF2, 29 differences between them of over 0.2 eV (0.87 on average) were 58% off, and 86% had the right sign. So rev-vdW-DF2 missed our pass mark (0.2 eV and 25%, with differences under 50% off and 85% right in sign). RPBE met it. Trends between faces are barely tested. No measured case had a halogen, a precursor or a large ligand, or was on Mo or a silicide. That check is of clean faces. Among spectators only two values were checked, water's binding among O on Ru and CO's barrier to burning among O on Rh (with 0.44 of a layer, against the measured 0.5), and the mean absolute error was 0.18 eV (20% of the mean size) in rev-vdW-DF2, 0.33 (37%) in r²SCAN+rVV10, 0.18 (21%) in optB88-vdW and 0.27 (30%) in RPBE. These are too few for a pass."], "members": [{"member": "none", "note": "The saddle's mode hardly changes the reacting Ru–C distance, so it's mainly another motion, such as a turn, a slide or an approach to the slab.", "r²SCAN+rVV10": -0.94, "optB88-vdW": -0.52, "RPBE": 1.8}, {"member": "(EtCp)*, 1 in the cell, or 0.6 a nm² (EtCp is ethylcyclopentadienyl, C7H9)", "note": "The saddle's mode hardly changes the reacting Ru–C distance, so it's mainly another motion, such as a turn, a slide or an approach to the slab. Its own record lists doubts.", "rev-vdW-DF2": -0.17, "r²SCAN+rVV10": -0.47, "optB88-vdW": -0.19, "RPBE": 2.27}, {"member": "dmpd*, 1 in the cell, or 0.6 a nm² (dmpd is 2,4-dimethylpentadienyl, C7H11)", "note": "The saddle's mode hardly changes the reacting Ru–C distance, so it's mainly another motion, such as a turn, a slide or an approach to the slab. Its own record lists doubts.", "rev-vdW-DF2": -0.04, "r²SCAN+rVV10": -0.3, "optB88-vdW": -0.14, "RPBE": 2.38}, {"member": "(EtCp)*, 2 in the cell, or 1.3 a nm² (EtCp is ethylcyclopentadienyl, C7H9)", "note": "The saddle's mode hardly changes the reacting Ru–C distance, so it's mainly another motion, such as a turn, a slide or an approach to the slab. Its own record lists doubts.", "rev-vdW-DF2": -0.03, "r²SCAN+rVV10": -0.27, "optB88-vdW": -0.11, "RPBE": 2.53}, {"member": "NH*, 6 in the cell, or 3.8 a nm²", "note": "The saddle's mode hardly changes the reacting Ru–C distance, so it's mainly another motion, such as a turn, a slide or an approach to the slab. Its own record lists doubts.", "rev-vdW-DF2": 0.23, "r²SCAN+rVV10": -0.03, "optB88-vdW": 0.22, "RPBE": 2.48}, {"member": "H*, 8 in the cell, or 5.0 a nm²", "note": "The saddle's mode hardly changes the reacting Ru–C distance, so it's mainly another motion, such as a turn, a slide or an approach to the slab. Its own record lists doubts.", "rev-vdW-DF2": -0.36, "r²SCAN+rVV10": -0.73, "optB88-vdW": -0.31, "RPBE": 2.04}, {"member": "O*, 8 in the cell, or 5.0 a nm²", "note": "The saddle's mode hardly changes the reacting Ru–C distance, so it's mainly another motion, such as a turn, a slide or an approach to the slab.", "rev-vdW-DF2": 0.33, "r²SCAN+rVV10": 0.0, "optB88-vdW": 0.19, "RPBE": 2.45}, {"member": "NH*, 12 in the cell, or 7.5 a nm²", "note": "Its own record lists doubts. ", "rev-vdW-DF2": 0.9, "r²SCAN+rVV10": 0.72, "optB88-vdW": 0.56, "RPBE": 3.19}, {"member": "O*, 12 in the cell, or 7.5 a nm²", "note": "The reactants are still whole on both sides of this saddle, so it only changes how they're bound. Its own record lists doubts.", "rev-vdW-DF2": 0.06, "r²SCAN+rVV10": -0.21, "optB88-vdW": -0.26, "RPBE": 2.05}, {"member": "H*, 16 in the cell, or 10.1 a nm²", "note": "The saddle's mode hardly changes the reacting Ru–C distance, so it's mainly another motion, such as a turn, a slide or an approach to the slab. Its own record lists doubts. ", "r²SCAN+rVV10": -0.05, "optB88-vdW": 0.28, "RPBE": 2.59}]}]}